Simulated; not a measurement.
{"formula": "Hf", "space_group": "P6_3/mmc", "property": "sound speeds, the Debye temperature, and rough estimates of the thermal conductivity", "method": {"name": "Christoffel's equation for sound, starting from the crystal as relaxed in vdW-DF3-opt2", "program": "VASP 6.6.1", "run_in": "vdW-DF3-opt2", "by_quantity": ["Debye temperature, longitudinal speed of sound, transverse speed of sound: vdW-DF3-opt2, from the elastic constants"], "in_general": "The elastic constants, from strained cells in the ground state's own method, give the speeds and the Debye temperature. Cahill's model gives the conductivity of a glass, and Slack's formula a rough one for the crystal, with no scattering calculated and the anharmonicity guessed from Poisson's ratio. In our test on 51 measured crystals, with r²SCAN's elastic constants, Slack's was typically off by a factor of 2.6, either way. The ground state's own program gives the stresses. Our own scripts fit the elastic constants to them, and apply the published formulas."}, "values": {"longitudinal_sound_speed_of_a_polycrystal_in_km/s": 3.71, "shear_sound_speed_of_a_polycrystal_in_km/s": 2.01, "Debye_mean_of_the_sound_speeds_in_km/s": 2.24, "highest_sound_speed_in_any_direction_in_km/s": 3.86, "lowest_sound_speed_in_any_direction_in_km/s": 1.92, "acoustic_impedance_of_a_polycrystal_in_MRayl": 50.5, "Debye_temperature_from_the_elastic_constants_in_K": 239, "least_lattice_thermal_conductivity_at_300_K_by_Cahill's_model_in_W/(m_K)": 0.53, "lattice_thermal_conductivity_at_300_K_by_Slack's_formula_in_W/(m_K)": null}, "structure": {"cell": {"a": 3.168, "c": 5.015}, "sites": [["Hf", "2c", "1/3", "2/3", 0.25]], "relaxed_in": "vdW-DF3-opt2", "starting_structure": "a measured one from the Crystallography Open Database"}, "notes_on_the_results": {"notes": ["Sound, from the elastic constants by VASP's vdW-DF3-opt2: in a polycrystal 3.71 km/s lengthwise and 2.01 in shear, from a bulk modulus of 114 GPa, a shear modulus of 54.9 GPa and a density of 13.60 g/cm³. Its acoustic impedance is 50.5 MRayl.", "The three waves' speeds in km/s are 3.72, 2.04 and 1.92 along a; 3.86, 1.92 and 1.92 along c. Over all directions they range from 1.92 to 3.86.", "Debye temperature: 239 K, from a mean speed of 2.24 km/s, which is over the single crystal's directions and weights the slowest waves most.", "Cahill's model gives 0.53 W/(m K) at 300 K for the conductivity that its lattice would have as a glass, which is roughly the least that it could have.", "In vdW-DF3-opt2 it is a metal, whose electrons carry and scatter heat, so Slack's estimate is left out."]}, "run_times": {"this_calculation": ["The learned potential PET-OMat, finite-difference Hessian to precondition DFT's relaxation, 4 runs (2 atoms): 1 to 10 s each on 4 vCPUs (AMD EPYC), summing to 22 s.", "VASP, vdW-DF3-opt2 relaxation in a fixed cell for the elastic constants, 4 runs (2 atoms, 10,816 k-points): from 49 s (1 step) to 9.8 min (3 steps) on 16 vCPUs (Intel Xeon), summing to 21 min.", "Together these used 5.6 vCPU-hours."]}}